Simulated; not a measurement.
{"formula": "YIr2Si2", "space_group": "P4/nmm", "property": "electric field gradients and quadrupole couplings", "method": {"name": "r²SCAN", "program": "our DFT code", "known_error": "In our tests on 74 crystals, 83 quadrupole couplings of various elements lay typically 10% from the measured ones, and within 25% four times in five, though small ones can be far off."}, "notes": ["The gradients are for atoms at rest. Vzz is the tensor's principal value of largest size. A coupling is the size of eQVzz/h, for the isotope's tabulated quadrupole moment Q (Stone, IAEA, INDC(NDS)-0833, 2021). A site's number counts its element's sites in the structure's order. The gradients are calculated with harder PAW data than usual, which can change the gradients at elements other than Ir by about a tenth.", "Spin–orbit coupling is left out, which can move the gradients at and beside Ir. In our tests it moved some heavy elements' by next to nothing, and Bi's in Bi₂Se₃ by over half.", "The remaining notes are on the crystal's structure and ground state.", "A real form can lie above another if it is made at high pressure or temperature. DFT can also misrank two forms, as r²SCAN puts rutile above anatase, and hcp Co above bcc."], "caution": "Some of these results are doubtful; see the notes after them.", "structure": {"origin_choice": 2, "cell": {"a": 4.108, "c": 9.819}, "sites": [["Y", "2c", 0.25, 0.25, 0.2541], ["Ir", "2a", 0.75, 0.25, 0], ["Ir", "2c", 0.25, 0.25, 0.6288], ["Si", "2b", 0.75, 0.25, 0.5], ["Si", "2c", 0.25, 0.25, 0.8696]], "relaxed_in": "r²SCAN", "starting_structure": "a measured one from the Crystallography Open Database"}, "values": {"sites": {"Y": {"Vzz_1e21_V_per_m2": 3.71, "asymmetry": 0.0}, "Si1": {"Vzz_1e21_V_per_m2": -1.5, "asymmetry": 0.0}, "Si2": {"Vzz_1e21_V_per_m2": -2.09, "asymmetry": 0.0}}}, "ground_state": {"method": "r²SCAN", "program": "our DFT code", "energy_above_hull_meV_per_atom": 28, "magnetic_order": "none"}, "notes_on_the_results": {"notes": ["At Ir2, a coarser mesh of k-points changes the gradient by 22%.", "By Löwdin's projections, Ir1's d orbitals hold 8.11 electrons, and dxy + dx²−y² − (dxz + dyz)/2 − dz² is −0.20, with z along the axis of Vzz; Ir2's d orbitals hold 8.17 electrons, and dxy + dx²−y² − (dxz + dyz)/2 − dz² is −0.02, with z along the axis of Vzz. These counts move charge from anions to cations, so they compare only between sites with like neighbours, and to about 0.03 electron. A positive imbalance makes Vzz more positive, but uneven p orbitals, which aren't counted, often outweigh it.", "The gradient at Ir1 and Ir2 is less sure than the known error says. In our repeats of gradients over 0.3 × 10²¹ V/m² that passed our other checks, our DFT code's and VASP's sizes differed by over a quarter at 17 of 48 sites of Ni and 12 of 44 of Ir, against 4% of all others.", "At Y, Si1 and Si2, a coarser mesh of k-points may change the gradient by up to a quarter, or by 0.04 × 10²¹ V/m² where it is small.", "The remaining notes are on the crystal's structure and ground state.", "The crystal lies 28 meV per atom above another structure of this formula, one from the Materials Project in space group I4/mmm."]}, "run_times": {"this_property": ["Our DFT code, r²SCAN single point with electric field gradients (10 atoms, 2,352 k-points, 800 eV cutoff): 38 s on 16 vCPUs (AMD EPYC).", "Our DFT code, r²SCAN single point with electric field gradients (10 atoms, 1,152 k-points, 800 eV cutoff): 75 s on 4 vCPUs (AMD EPYC).", "Our DFT code, r²SCAN single point (10 atoms, 576 k-points): 16 s on 4 vCPUs (AMD EPYC).", "Together these used 16 vCPU-minutes."]}}